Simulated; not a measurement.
{"formula": "MnRu3", "space_group": "Imm2", "property": "magnetic ground state among collinear orders", "method": {"name": "r²SCAN", "program": "dft", "known_error": "On metals of V to Ni other than oxides and halides in our tests, it told rightly whether a magnet has a net moment or is an antiferromagnet in 82 of 96, made strong magnets' net moments 14% too large on average, and gave moments to 13 of 22 that have no magnetic order. Its competing phases and elements may have used any of our builds. Put on one zero, their energies agreed within 0.13 meV per atom in nine of ten, but about one magnetic run in fifty ended in another state."}, "notes": ["The moments are spins alone, and a site's is that within a sphere whose radius is about 0.4 of its atom's shortest bond.", "A label such as Ru1 counts that element's sites, in the structure's order.", "Plain r²SCAN's moments in the antiferromagnetic metals that we tested were about right where the measured ones are large, but 1 to 2 μB too high where those are about 2 μB or less. Plain r²SCAN also gives moments, small or large, to many metals that have no magnetic order."], "caution": "Some of these results are doubtful; see the notes after them.", "structure": {"cell": {"a": 2.707, "b": 8.554, "c": 4.631}, "sites": [["Mn", "2a", 0, 0, 0], ["Ru", "2b", 0, 0.5, -0.0028], ["Ru", "4d", 0, 0.2484, 0.6638]], "relaxed_in": "r²SCAN", "starting_structure": "a calculated one from the Alexandria database"}, "values": {"magnetic_order": "antiferromagnetic", "kind_of_order_is_decided_in_this_method": true, "net_moment_μB_per_formula_unit": 0.0, "site_moments_μB": {"Mn": [3.27, -3.27], "Ru1": [0.12, -0.12], "Ru2": [0.27, -0.27]}, "list_of_orders": [{"order": "the ground state's order (spins opposed in all of the Mn–Mn pairs at 2.73 Å, all at 4.63 Å and half at 5.05 Å)", "energy_meV_per_magnetic_atom": -139}, {"order": "spins opposed in half of the Mn–Mn pairs at 2.73 Å, all at 4.63 Å and half at 5.05 Å", "energy_meV_per_magnetic_atom": -55}, {"order": "spins opposed in half of the Mn–Mn pairs at 2.73 Å, none at 4.63 Å and 3/4 at 5.05 Å", "energy_meV_per_magnetic_atom": -23}, {"order": "spins opposed in none of the Mn–Mn pairs at 2.73 Å, none at 4.63 Å and all at 5.05 Å", "energy_meV_per_magnetic_atom": -11.4}, {"order": "parallel spins", "energy_meV_per_magnetic_atom": 0}]}, "ground_state": {"method": "r²SCAN", "program": "dft", "energy_above_hull_meV_per_atom": 36}, "notes_on_the_results": {"notes": ["By their coarse meshes of k-points, the list's energies can be several meV off.", "Spins are opposed in all of the Mn–Mn pairs at 2.71 Å. The spins form alternating (101) layers, 2.3 Å apart.", "This is the lowest state found from nine collinear starts. The list's distances and energies, per Mn, are from rougher runs with fewer k-points, on the structure relaxed from parallel spins. With the two compared states relaxed and with the full k-points, this state lies 143 meV per Mn below parallel spins. The list leaves out further states, from −10.5 up.", "In its magnetic order, a distortion shifts atoms by up to 0.02 Å, which is averaged out in the structure that is given."]}}